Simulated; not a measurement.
{"formula": "Hf4NbRh3", "space_group": "Pmmm", "property": "orbital make-up of the electronic states", "method": {"name": "r²SCAN, with Löwdin's projections of the states", "program": "our DFT code", "known_error": "In our tests on 61 crystals, our DFT code and VASP agreed within 0.05 eV on a centre and 1 point on a share nine times in ten, but another choice of orbitals often changes a share by 10 to 60% of itself, and typically moves a centre by 0.1 eV, or by 0.3 for an early metal's d and 0.7 for a metal's p."}, "notes": ["Our DFT code projects the states on free atoms' orbitals, made orthogonal by Löwdin's method, and our own script averages over energy, so counts and shares are approximate.", "A shell's centre is the mean energy of the middle 80% of its filled states, over all its element's atoms, and its marks are the means around their 10% and 90% points. Its count includes its share of the bonds, so a formally empty shell has one too.", "Energies are from the Fermi level, and states are counted down to −12 eV, or −17 for Hf 5d and Nb 4d. A shell may have gaps between its marks, so its centre is a mean and needn't be a level. Weight in a distant band can pull a mark far out, and the centre too.", "Densities of states are of both spins, and are converged to about 5%, except beside narrow peaks and in dips. Those at the Fermi level are averaged over about 0.1 eV, so beside a steep edge they take in its tail.", "The rest of the states lies in shells that aren't named, such as most elements' outer s, or in no orbital, as between the atoms. Most metals' empty p shells aren't projected on, so their neighbours' counts and shares take in part of that weight.", "These states are calculated without spin–orbit coupling, which would split Hf 5d."], "structure": {"cell": {"a": 3.338, "b": 4.57, "c": 9.283}, "sites": [["Hf", "1a", 0, 0, 0], ["Hf", "1c", 0, 0, 0.5], ["Hf", "2r", 0, 0.5, 0.2559], ["Nb", "1f", 0.5, 0.5, 0], ["Rh", "1h", 0.5, 0.5, 0.5], ["Rh", "2s", 0.5, 0, 0.2622]], "relaxed_in": "r²SCAN", "starting_structure": "a calculated one from the Alexandria database"}, "values": {"filled_shells": {"Hf 5d": {"electrons_per_atom": 2.9, "centre_eV": -2.65, "lower_mark_eV": -4.8, "upper_mark_eV": -0.5}, "Nb 4d": {"electrons_per_atom": 4.6, "centre_eV": -1.45, "lower_mark_eV": -3.6, "upper_mark_eV": -0.3}, "Rh 4d": {"electrons_per_atom": 8.3, "centre_eV": -3.32, "lower_mark_eV": -4.7, "upper_mark_eV": -1.9}}, "states_at_the_fermi_level_per_eV_per_atom": 0.58, "mean_states_per_eV_per_atom_in_ranges_from_the_fermi_level": {"−1.5 to 0 eV": 0.73, "−0.3 to 0 eV": 0.74, "0 to 0.3 eV": 0.59, "0 to 1.5 eV": 0.89}, "shares_at_the_fermi_level_percent": {"Hf 5d": 40, "Nb 4d": 25, "Rh 4d": 20, "the rest": 15}, "states_at_the_fermi_level_per_eV_per_atom_of_its_element": {"Hf 5d": 0.47, "Nb 4d": 1.15, "Rh 4d": 0.31}}, "ground_state": {"method": "r²SCAN", "program": "our DFT code", "energy_above_hull_meV_per_atom": 41, "magnetic_order": "none"}, "notes_on_the_results": {"notes": ["Within 1.5 eV of the Fermi level the density of states, per eV and atom and averaged over about 0.1 eV, is highest (1.11) at +1.45 eV. Within 1.5 eV of the Fermi level it is lowest (0.55) at +0.05 eV."]}, "run_times": {"this_property": ["Our DFT code, r²SCAN single point with density of states (8 atoms, 352 k-points, 2,100-point k-mesh for the density of states): 33 s on 16 vCPUs (AMD EPYC)."]}}